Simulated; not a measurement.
{"formula": "La2ScVO6", "space_group": "P2_1/c", "property": "lattice thermal conductivity", "of": {"temperature_K": 600}, "method": {"name": "the phonons' Boltzmann equation with three-phonon, four-phonon and isotope scattering but none by spins, and wave-like tunnelling between branches, on forces from r²SCAN+U", "program": "The DFT code, phono3py 4.13 and FourPhonon 1.3, with our own scripts for the force constants", "known_error": "Our test against measurement left out runs that failed such a check."}, "notes": ["The crystal is taken as perfectly ordered, and any mixing of its elements on one kind of site, as in a solid solution, would usually lower the conductivity, and greatly if their masses differ widely.", "The forces are those of the antiferromagnetic state that was calculated, at 0 K. Heat that the spins carry is left out, and so is their scattering of phonons. That scattering would lower the lattice's part, above all where the spins are disordered. In our test at 300 K, MnF₂, MnO and MnTe, and NiO and Fe₂O₃ with a U, came out at 0.7 to 1.4 times their measured conductivities, but Cr₂O₃ at 3.4 times.", "Wavevectors q are in the reciprocal axes of the conventional cell.", "The remaining notes are on the crystal's structure and ground state.", "In our tests on oxides, the gap in r²SCAN with a U missed measured ones by 0.5 eV on average, and was about as often too wide as too narrow.", "r²SCAN+U can choose the wrong magnetic order, or give one to a crystal that really has none."], "caution": "Some of these results are doubtful; see the notes after them.", "structure": {"cell": {"a": 5.589, "b": 5.654, "c": 9.8, "beta": 124.58}, "sites": [["La", "4e", 0.2582, 0.0412, 0.7506], ["Sc", "2a", 0, 0, 0], ["V", "2d", 0.5, 0, 0.5], ["O", "4e", 0.1644, 0.0233, 0.2508], ["O", "4e", 0.2592, 0.7026, 0.0451], ["O", "4e", 0.3437, 0.2131, 0.0451]], "relaxed_in": "r²SCAN+U (U = 1 eV on V)", "starting_structure": "a calculated one from the Alexandria database"}, "values": {"conductivity_W_per_m_K": null}, "ground_state": {"method": "r²SCAN+U", "program": "dft", "energy_above_hull_meV_per_atom": 5, "magnetic_order": "antiferromagnetic"}, "notes_on_the_results": {"notes": ["Those differ slightly, which adds to the error of any difference between the runs, and can by itself fail a check.", "The conductivity isn't settled, since the fitted force constants miss the cubic forces by 32.4%, where the limit is 25%. That is a failure of the fit, which in a magnet or a metal can come of the electrons changing their state as the atoms move.", "The solution itself came to 2.97 W/(m K), as a mean over directions. That and the figures below may be far off, and count as no values. The force constants were fitted to the forces in 70 randomly displaced supercells, with Born charges found by perturbation theory with PBEsol+U, on the crystal as relaxed in that, with a U of 2.4 eV on V.", "By direction, the solution came to 3.30 W/(m K) along a, 2.57 along b and 3.12 along c, and its principal values are 2.57, 3.05 and 3.30. The lowest lies along b.", "The heat capacity is 3.07 MJ/(m³ K). In displacements as large as classical thermal motion's, the cubic forces are 21% of the harmonic ones. The strongest bonds set that figure, which says little of a loosely held atom. Over all the modes, most of which carry little heat, the phonons' widths are on average 4.6% of their frequencies. Four-phonon collisions make 6% of the scattering of those that carry the heat.", "Half of the heat is carried by phonons below 55 cm⁻¹, and nine tenths below 259, in a spectrum that reaches 689. Half is carried by free paths of over 26 nm, in modes that hold 0.36% of the heat capacity. Half is carried by phonons that are faster than 3.2 km/s, and half by those that live longer than 6.7 ps. These medians follow whichever modes still carry the heat, so more scattering can raise them.", "By frequency, in steps of 50 cm⁻¹ from zero, the shares of the heat are 29, 50, 5, 2, 4, 3, 2 and 3%, with 3% above 400. By branch, counted from the lowest at each wavevector, the first 6 carry 24, 24, 27, 1, 2 and 1%, and the other 54 together 20%.", "These are the 8 modes with the largest shares of the heat on this mesh of 315 wavevectors, each with its number of equivalent wavevectors, its frequency, speed and lifetime, and their joint share: branch 3 at q = (1/9, 0, −1/5), ×2, 52 cm⁻¹, 6.5 km/s, 22 ps, 6.8%; branch 3 at q = (1/9, 0, 0), ×2, 54 cm⁻¹, 6.2 km/s, 17 ps, 5.0%; branch 1 at q = (0, 0, 1/5), ×2, 31 cm⁻¹, 3.7 km/s, 35 ps, 3.7%; branch 3 at q = (0, 0, 1/5), ×2, 50 cm⁻¹, 5.8 km/s, 14 ps, 3.6%; branch 3 at q = (1/9, 1/7, −1/5), ×4, 73 cm⁻¹, 5.5 km/s, 6.0 ps, 2.6%; branch 3 at q = (0, 1/7, 0), ×2, 50 cm⁻¹, 5.1 km/s, 9.4 ps, 2.3%; branch 3 at q = (0, 1/7, 1/5), ×4, 73 cm⁻¹, 5.0 km/s, 6.3 ps, 2.2%; branch 2 at q = (0, 0, 1/5), ×2, 32 cm⁻¹, 3.7 km/s, 20 ps, 2.1%. The modes nearest Γ also stand for the longer waves that the mesh misses, so their shares, and those of the lowest frequencies, depend on the mesh.", "It would be 5% higher without four-phonon scattering, the same with one isotope of each element, and the same by relaxation times, which treat every collision as resisting the flow. Tunnelling between modes gives 22% of it, or 0.67 W/(m K), which is left out of the shares of the heat above. Our own correction for the longest sound waves, which phono3py's mesh samples poorly, gives 15% of the conductivity. In grains of 100 nm, whose walls scatter every phonon, it is 2.34 W/(m K), or 79% as much. That includes 0.67 W/(m K) of tunnelling, which was calculated again with the walls' scattering added to the modes' widths. Of the heat in those grains, tunnelling aside, half is carried below 70 cm⁻¹ and nine tenths below 314, and the lowest three branches carry 67%. With tunnelling, the conductivity within such a grain is 2.53 W/(m K) along a, 2.20 along b and 2.33 along c. Tunnelling isn't calculated again for the mean values without four-phonon scattering and with one isotope of each element, but is held at 0.67 W/(m K).", "By the fitted force constants, the lowest optical mode at Γ is 89 cm⁻¹, with 92% of its kinetic energy on La; and the lowest mode of the waves that double the cell, at q = (0, 0, 1/2), is 71 cm⁻¹, moving the atoms mostly along a, with 72% of its kinetic energy on La and 14% on O. A mode can be low because its atoms are heavy, so these shares needn't show which atom is held most loosely.", "At 600 K its phonons are strongly damped. Heat then also shifts their frequencies, which is left out, and can change the value by a third or more.", "A separate calculation of its harmonic spectrum, by frozen waves, found no imaginary mode at its own wavevectors."]}, "run_times": {"this_property": ["Drawing of randomly displaced supercells: 2 s on 4 vCPUs (AMD EPYC).", "r²SCAN+U single point, 73 runs (spin-polarised): from 42 s (60 atoms, 2×2×2 k-mesh) to 7.3 min (100 atoms, 12 k-points) on 16 vCPUs (AMD EPYC), summing to 3.2 h.", "r²SCAN+U single point, with its SCF unconverged (80 atoms, 2×2×2 k-mesh, spin-polarised): 9.6 min on 16 vCPUs (AMD EPYC).", "r²SCAN+U single point (80 atoms, 2×2×2 k-mesh, spin-polarised): 35 min on 32 vCPUs (AMD EPYC).", "PBEsol+U single point, 4 runs (20 atoms, spin-polarised): from 12 s (24 k-points, light settings) to 30 s (36 k-points) on 4 vCPUs (AMD EPYC), summing to 76 s.", "PBEsol+U single point (20 atoms, 150 k-points, spin-polarised): 36 s on 16 vCPUs (AMD EPYC).", "PBEsol+U search for the lowest filling of the orbitals, 2 runs (20 atoms, 12 k-points, spin-polarised, light settings): 13 to 91 s each on 4 vCPUs (AMD EPYC).", "PBEsol+U relaxation (20 atoms, 36 k-points, spin-polarised, 6 steps): 19 s on 16 vCPUs (AMD EPYC).", "PBEsol+U single point with band energies, 2 runs (20 atoms, 150 k-points, spin-polarised): 31 s (bands at 82 k-points) and 45 s (bands at 143 k-points) on 16 vCPUs (AMD EPYC).", "PBEsol+U DFPT permittivity and Born charges with their ground state (20 atoms, 96 k-points, further k-points of its own for the field's response, spin-polarised): 6.8 min on 16 vCPUs (AMD EPYC).", "phono3py and FourPhonon, phonon Boltzmann transport with three-phonon scattering and randomly sampled four-phonon processes, after a fit of force constants to given forces (20 atoms, 315 three-phonon q-points): 13 min on 16 vCPUs (Intel Xeon).", "Together these used 79 vCPU-hours."]}}